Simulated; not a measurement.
{"formula": "LaAc4N5", "space_group": "I4", "property": "band gap", "method": {"name": "HSE06, without phonons or spin–orbit coupling, but for the values that name the coupling", "program": "dft", "known_error": "In our tests on 27 semiconductors to which it gave under 1 eV, HSE06 missed the measured gap by 0.2 eV on average."}, "notes": ["The change that spin–orbit coupling makes to the gap is from HSE06 made self-consistent with it.", "In our tests on 16 gaps under 4 eV, HSE06 with the coupling was 0.2 eV narrower than measured on average, and it can be 1 eV narrower in an ionic crystal.", "Coordinates of k are in the reciprocal axes of the conventional cell."], "structure": {"cell": {"a": 8.453, "c": 5.848}, "sites": [["La", "2a", 0, 0, 0], ["Ac", "8c", 0.102, 0.2992, 0.5031], ["N", "2a", 0, 0, 0.591], ["N", "8c", 0.0966, 0.2957, 0.064]], "relaxed_in": "r²SCAN", "starting_structure": "a calculated one from the Alexandria database"}, "values": {"band_gap_eV": 0.77, "gap_type": "indirect", "valence_top_at": "zone-boundary point k = (0.5, 0.5, 0)", "conduction_bottom_at": "zone-boundary point k = (1, 0, 0)", "least_direct_gap_eV": 1.09, "least_direct_gap_at": "zone-boundary point k = (1, 0, 0)", "band_gap_with_spin_orbit_eV": 0.71, "least_direct_gap_with_spin_orbit_eV": 0.83}, "ground_state": {"method": "r²SCAN", "program": "dft", "energy_above_hull_meV_per_atom": 0, "band_gap_eV": 0.21, "band_gap_with_spin_orbit_eV": 0.17, "magnetic_order": "none"}, "run_times": {"this_property": ["HSE06 single point with band energies (10 atoms, 5×5×5 k-mesh, bands at 4 k-points): 37 s on 32 vCPUs (Intel Xeon).", "HSE06 single point with band energies (10 atoms, 3×3×3 k-mesh, bands at 2 k-points): 13 s on 16 vCPUs (Intel Xeon).", "HSE06+SOC single point with band energies (10 atoms, 3×3×3 k-mesh, bands at 2 k-points): 8.7 min on 32 vCPUs (Intel Xeon).", "Together these used 5.0 vCPU-hours."]}}